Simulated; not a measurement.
{"formula": "BaLa2Mn2O7", "space_group": "I4/mmm", "property": "electric field gradients and quadrupole couplings", "method": {"name": "r²SCAN+U (U = 1.7 eV on Mn)", "program": "dft", "known_error": "In our tests on 74 crystals, none a known magnet or with a U, 83 quadrupole couplings lay typically 10% from the measured ones, but small ones can be far off, and in four salts with nearly degenerate d orbitals Fe's Mössbauer splittings were mostly 1.6 to 3 times too large."}, "notes": ["The gradients are for atoms at rest. Vzz is the tensor's principal value of largest size. A coupling is the size of eQVzz/h, for the isotope's tabulated quadrupole moment Q (Stone, IAEA, INDC(NDS)-0833, 2021). A site's number counts its element's sites in the structure's order.", "The gradients are those of the magnetic state, whose order, uneven filling of the orbitals or slight distortion can give a site a gradient or an asymmetry that the structure's symmetry forbids. Where it makes a site's atoms differ, the largest is given. An NQR line leaves out the hyperfine field of that order, which would split it.", "The remaining notes are on the crystal's structure and ground state.", "r²SCAN+U can choose the wrong magnetic order, or give one to a crystal that really has none."], "caution": "Some of these results are doubtful; see the notes after them.", "structure": {"cell": {"a": 3.94, "c": 20.73}, "sites": [["Ba", "2a", 0, 0, 0], ["La", "4e", 0, 0, 0.1818], ["Mn", "4e", 0, 0, 0.4022], ["O", "2b", 0, 0, 0.5], ["O", "4e", 0, 0, 0.295], ["O", "8g", 0, 0.5, 0.1055]], "relaxed_in": "r²SCAN+U (U = 1.7 eV on Mn)", "starting_structure": "a guess, made by putting other elements into another crystal's structure, and relaxing or resizing it with learned potentials"}, "values": {"sites": {"Ba": {"Vzz_1e21_V_per_m2": 7.84, "asymmetry": 0.0, "isotope": "137Ba", "quadrupole_coupling_size_MHz": 44.7, "highest_NQR_line_MHz": 22.4}, "La": {"Vzz_1e21_V_per_m2": -15.7, "asymmetry": 0.0, "isotope": "139La", "quadrupole_coupling_size_MHz": 78.4, "highest_NQR_line_MHz": 16.8}, "Mn": {"Vzz_1e21_V_per_m2": 1.37, "asymmetry": 0.0, "Vzz_axis": "along c (towards a neighbouring O)", "isotope": "55Mn", "quadrupole_coupling_size_MHz": 10.9, "highest_NQR_line_MHz": 3.27}, "O1": {"Vzz_1e21_V_per_m2": 10.4, "asymmetry": 0.0, "isotope": "17O", "quadrupole_coupling_size_MHz": 6.43, "highest_NQR_line_MHz": 1.93}, "O2": {"Vzz_1e21_V_per_m2": -0.21, "asymmetry": 0.0, "isotope": "17O", "quadrupole_coupling_size_MHz": 0.129, "highest_NQR_line_MHz": 0.039}, "O3": {"Vzz_1e21_V_per_m2": 7.14, "asymmetry": 0.05, "isotope": "17O", "quadrupole_coupling_size_MHz": 4.42, "highest_NQR_line_MHz": 1.33}}}, "ground_state": {"method": "r²SCAN+U", "program": "dft", "energy_above_hull_meV_per_atom": 2, "magnetic_order": "ferromagnetic", "kind_of_order_is_decided_in_this_method": false}, "notes_on_the_results": {"notes": ["At Mn, a coarser mesh of k-points changes the gradient by 12%.", "By Löwdin's projections, Mn's d orbitals hold 5.08 electrons, and dxy + dx²−y² − (dxz + dyz)/2 − dz² is −0.09, with z along the axis of Vzz. These counts move charge from anions to cations, so they compare only between sites with like neighbours, and to about 0.03 electron. A positive imbalance makes Vzz more positive, but uneven p orbitals, which aren't counted, often outweigh it.", "At Ba, La, O1, O2 and O3, a coarser mesh of k-points may change the gradient by up to a quarter, or by 0.04 × 10²¹ V/m² where it is small.", "The remaining notes are on the crystal's structure and ground state.", "The magnetic order is undecided, since the lowest states are too close to rank with confidence.", "The Mn ions lie on a symmetry axis and, by a rough count from the net moment, may have their d level partly filled, and no run started from a Jahn–Teller distortion that alternates from ion to ion. So r²SCAN+U could have missed a gap that needs such a distortion, or an order of the orbitals or charges.", "The electrons with a U may settle in several states, and this is the lowest that a search found in this cell.", "The crystal comes out as a metal with its U, which suits insulators: a U favours moments, and an order of charges or orbitals that would open a gap can be missed."]}, "run_times": {"this_property": ["r²SCAN+U single point with electric field gradients, 2 runs (12 atoms, spin-polarised): 20 s (675 k-points) and 34 s (1,152 k-points) on 16 vCPUs (AMD EPYC).", "r²SCAN+U single point (12 atoms, 784 k-points, spin-polarised): 28 s on 16 vCPUs (AMD EPYC).", "Together these used 22 vCPU-minutes."]}}